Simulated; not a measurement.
{"formula": "Tl3NpSn2S6", "space_group": "C2/m", "property": "Mössbauer parameters", "of": {"nucleus": "119Sn"}, "method": {"name": "r²SCAN+rVV10", "program": "dft", "known_error": "In our tests its isomer shifts missed 27 measured ones by 0.12 mm/s on average, and its splittings were typically a quarter off, and too large for tin(II)."}, "notes": ["The parameters are for atoms at rest. Velocities are for the γ ray of 23.87 keV. The splitting has the sign of eQVzz, for the excited level's tabulated quadrupole moment Q of −132 mb (Stone, IAEA, INDC(NDS)-0833, 2021).", "The hyperfine field rests on the calculated magnetic order, leaves out its orbital and dipolar parts, and isn't given as a value. At Sb in Pd₂MnSb it was 15% too large (Phys. Rev. C 13, OSTI 7362589).", "The isomer shift is against CaSnO₃ or SnO₂, from the density at the nucleus by a straight line that is fitted to the measured shifts of 27 sites. How well it ranks similar crystals hasn't been tested.", "Spin–orbit coupling is left out, which can move the gradients at and beside Tl, Np and Sn. In our tests it moved some heavy elements' by next to nothing, and Bi's in Bi₂Se₃ by over half.", "The gradients are those of the magnetic state, whose order, uneven filling of the orbitals or slight distortion can give a site a gradient or an asymmetry that the structure's symmetry forbids.", "The remaining notes are on the crystal's structure and ground state.", "A partly filled 5f shell has several states in r²SCAN, and a calculation can end in one that is up to 0.1 eV per atom above the lowest, with another gap and another ranking of the magnetic orders.", "The ground state's moments on neptunium are the spins alone, without the orbital moments that spin–orbit coupling brings. The real moments on neptunium, and their order, may be quite different, or they may vanish.", "r²SCAN+rVV10 can give a metal moments that are too large, or that the real one lacks, and can choose the wrong order."], "values": {"sites": {"Sn": {"isomer_shift_mm_per_s": 3.33, "quadrupole_splitting_mm_per_s": 0.06, "Vzz_1e21_V_per_m2": -0.63, "asymmetry": 0.61, "Vzz_axis": "at 16° to its shortest bond (to S)", "contact_hyperfine_field_T": null}}}, "structure": {"cell": {"a": 7.053, "b": 12.173, "c": 7.638, "beta": 107.58}, "sites": [["Tl", "2a", 0, 0, 0], ["Tl", "4g", 0, 0.3303, 0], ["Np", "2d", 0, 0.5, 0.5], ["Sn", "4h", 0, 0.1666, 0.5], ["S", "4i", 0.2468, 0, 0.7038], ["S", "8j", 0.2263, 0.339, 0.6985]], "relaxed_in": "r²SCAN+rVV10", "starting_structure": "a calculated one from the Alexandria database"}, "ground_state": {"method": "r²SCAN+rVV10", "program": "dft", "energy_above_hull_meV_per_atom": 44, "magnetic_order": "antiferromagnetic"}, "notes_on_the_results": {"notes": ["At Sn the calculation gives a contact hyperfine field of size 7.2 T.", "By Löwdin's projections, Sn's valence shell holds 1.74 s and 1.68 p electrons, of which the p orbital along the axis of Vzz holds 0.56 electrons, and the two across it 0.56 each on average. These counts move charge from anions to cations, so they compare only between sites with like neighbours, and to about 0.03 electron. In our tests an imbalance of under 0.2 electron followed the gradient poorly. In a few test crystals an s electron was worth about +3.6 mm/s of shift, and a p electron −0.4.", "The remaining notes are on the crystal's structure and ground state.", "The ground state's Fermi level lies about 0.3 eV below a gap of about 0.6 eV, with 2 holes between them for every 24 atoms. r²SCAN puts the filled 5f levels of neptunium too high and the empty ones too low, which can close a gap."]}, "run_times": {"this_property": ["r²SCAN+rVV10 single point with electric field gradients, 2 runs (24 atoms, spin-polarised): 5.0 min (168 k-points) and 5.7 min (336 k-points) on 16 vCPUs.", "r²SCAN+rVV10 single point (24 atoms, 144 k-points, spin-polarised): 4.8 min on 16 vCPUs (Intel Xeon).", "Together these used 4.1 vCPU-hours."]}}